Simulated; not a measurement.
{"property": "core-level binding energies and their shifts (XPS)", "surface": "Ir(111), with a quarter layer of O in fcc hollows (2×2)", "species": "GaMe3 (trimethylgallium), after a reaction on the surface. It is split into CH3Ga (bonded to the surface's Ir) and 2 × CH3 (bonded to the surface's Ir). Within the adsorbate 2 Ga–C bonds opened.", "structure_from": "r²SCAN+rVV10 in our DFT code relaxed it, after a search with a learned potential. That search was for the whole adsorbate and met this product on the way, so other products may lie lower, and the barrier to it wasn't calculated. In that functional it lies at -3.36 eV from the clean slab and the free adsorbate.", "series": ["Core levels of the products of the adsorption of compounds of Ga on Ir(111), with a quarter layer of O in fcc hollows (2×2), changing the ligands", "Core levels of the products of the adsorption of the compounds MMe3 on Ir(111), with a quarter layer of O in fcc hollows (2×2), changing the central atom M", "Core levels of the products of the adsorption of GaMe3 on metals with adsorbed O, changing the metal, with its usual cover of O"], "slab": "The slab was cut from the bulk crystal, with 4 atomic layers. The lowest 2 are held at the bulk's places. Here its cell has 64 Ir, 4 O, Ga, 3 C and 9 H in all, on 1.02 nm², which makes 0.98 of the added species per nm².", "definition": "A binding energy is the energy that takes one electron out of that atom's core shell, with the other electrons relaxed and the nuclei held, as in the main line of an X-ray photoelectron spectrum (XPS). It counts from the Fermi level. For a shift from a gas, the clean face's work function is added. A shift is this line less the other, so that a positive one is a higher binding energy. Its initial-state part is the change in the depth of the shell's Kohn–Sham level without a hole, and its final-state part is the rest, which is negative where the hole is better screened. Satellites, multiplets and vibrations are left out.", "method": "Plane-wave PAW DFT in VASP 6.6.1, in r²SCAN, RPBE and PBEsol, all on that one structure, with a cutoff of 450 eV, real-space projectors, Gaussian smearing of 0.15 eV, a shifted 3×3 mesh, and the Coulomb kernel cut off across the vacuum. The PAW files are Ir, O, Ga_d, C and H. Each energy is the difference of two self-consistent total energies, with and without the hole (ΔSCF). The hole is spherical and has no spin, and the rest of the core is frozen. The runs have no spin. The electron goes to the Fermi level. Our own classical correction, for a charge and its mirror image with the calculated dipole, takes out the repulsion of the hole's periodic images. Charges are Bader's, from critic2, and count the hole's own. They're only a rough guide to a shift, since a hole makes its atom's basin swell, and the border between two atoms of one element moves easily. So a species' gain of Bader electrons overstates what the hole draws from the slab, most of all where its atom is bonded to the surface. A bond here is a distance within about 0.4 Å of the sum of two covalent radii.", "scale": "The calculation gives only differences, so each functional is made to match one measured line of each element, which no shift depends on: Ga 2p3/2 at 1116.4 eV from the Fermi level in gallium (as given by the X-Ray Data Booklet); C 1s at 290.84 eV in CH4 gas (as given by Wang and Chong, 2025); Ir 4f7/2 at 60.8 eV from the Fermi level in iridium (as given by the X-Ray Data Booklet).", "known_errors": "Our lab check was on faces of metals, clean and with atoms or small molecules. r²SCAN missed 19 measured shifts of the substrate's own top atoms by 0.07 eV on average, or 20% of their mean size (RPBE by 0.06 eV and PBEsol by 0.06 eV), and by 0.1 at most, and had the right sign in 15 of the 15 of 0.2 eV or more. It missed 34 binding energies by 0.20 eV on average, or 0.05% (RPBE by 0.26 eV and PBEsol by 0.27 eV), and by 0.7 at most. In a change of those from one species or surface to another it missed by 0.29 eV, or 23% of the changes' mean size. That met our own marks. It had no case like this one, with such a species on this sort of substrate, so these values' errors may be larger. The scale of Ga is set in a metallic crystal, and carries over to other materials less well. On such scales r²SCAN's binding energies of gases were off from measurements by -0.1 to +0.1 eV for Sn, -1.2 to -0.3 eV for Ti, -1.1 to -0.3 eV for Cr, +0.3 to +0.4 eV for Fe and +0.2 to +0.9 eV for Co (at most 0.3%), and no other element was tested. A distance between such a line and another element's has that error too, and shifts between like compounds should be surer. On the molecules by which we chose the PAW files, r²SCAN's shifts differed on average from those of all-electron PySCF, whose whole core relaxes, by 0.04 eV for Ga (2%; 4 molecules; 0.29 eV in the final-state part alone) and 0.05 eV for C (1%; 10 molecules; 0.03 eV in the final-state part alone). No all-electron calculation has tested the frozen core of Ir. In tests on Al, Cu or Ru, a line moved by 0.02 eV on average and 0.07 at most with the holes twice as far apart, at the same coverage (6 holes, in PBEsol); by 0.01 eV on average and 0.02 at most with a finer k-mesh (6 holes, in PBEsol); by 0.04 eV on average and 0.14 at most with a cutoff of 600 eV and exact projectors (6 holes, in r²SCAN). At the top of a tall species the holes' distance moved one by 0.11 eV. No thicker slab of a metal was tested. No shift of a surface species from a free molecule was checked against measurements, and such a one also has the error of the face's vacuum level. The lines are for this coverage, and include the field of the species in the other cells. In three PBEsol tests outside metals, a quarter of the coverage moved a line by 0.14 to 0.37 eV, or 14 to 27% of the species' change to the vacuum level. A line also depends on its structure: bonds 0.02 Å shorter moved one molecule's Hf 4f by 0.22 eV.", "substrate": {"about": "Its own lines are of a hole in a supercell of 64 atoms of the bulk crystal, at the slab's calculated lattice. The scales' crystals have lattices of their own, so even a pure metal's line can differ a little from the one that sets its scale.", "binding_energy_eV": {"Ir 4f7/2": {"r²SCAN": 60.81, "RPBE": 60.81, "PBEsol": 60.81}}, "clean_face's_work_function_eV": {"r²SCAN": 5.71, "RPBE": 5.47, "PBEsol": 5.73}, "work_function_with_the_species_in_r²SCAN_eV": 4.92}, "lines": [{"line": "Ga 2p3/2", "atom": "Ga1", "which_is": "Ga in CH3Ga, bonded to C, and to 3 Ir of the surface", "atoms_like_it_with_itself": 1, "bond_lengths_ang": {"C": [1.93], "surface Ir": [2.49, 2.5, 2.52]}, "height_over_the_clean_face's_outermost_heavy_atom_ang": 0.8, "binding_energy_eV": {"r²SCAN": 1116.42, "RPBE": 1116.43, "PBEsol": 1116.4}, "shifts": [{"from": "free GaMe3's Ga bonded to 3 C", "eV": {"r²SCAN": -1.03, "RPBE": -1.11, "PBEsol": -0.94}, "initial-state_part_in_r²SCAN_eV": 2.11, "final-state_part_in_r²SCAN_eV": -3.14}], "in_r²SCAN": {"bader_charge_without_and_with_the_hole_e": [0.99, 0.99], "species'_gain_of_bader_electrons_with_the_hole": 0.98, "correction_for_the_hole's_images_already_included_eV": -0.01}}, {"line": "C 1s", "atom": "C2", "which_is": "C in CH3, bonded to 3 H, and to Ir of the surface", "atoms_like_it_with_itself": 2, "bond_lengths_ang": {"H": [1.09, 1.09, 1.09], "surface Ir": [2.11]}, "height_over_the_clean_face's_outermost_heavy_atom_ang": 1.0, "binding_energy_eV": {"r²SCAN": 282.62, "RPBE": 282.76, "PBEsol": 282.79}, "shifts": [{"from": "free GaMe3's C bonded to 3 H and Ga", "eV": {"r²SCAN": -1.24, "RPBE": -1.32, "PBEsol": -1.15}, "initial-state_part_in_r²SCAN_eV": 1.57, "final-state_part_in_r²SCAN_eV": -2.81}], "in_r²SCAN": {"bader_charge_without_and_with_the_hole_e": [-0.21, -1.1], "species'_gain_of_bader_electrons_with_the_hole": 0.75, "correction_for_the_hole's_images_already_included_eV": -0.02}}, {"line": "C 1s", "atom": "C3", "which_is": "C in CH3Ga, bonded to 3 H and Ga", "atoms_like_it_with_itself": 1, "bond_lengths_ang": {"H": [1.09, 1.09, 1.09], "Ga": [1.93]}, "height_over_the_clean_face's_outermost_heavy_atom_ang": 2.7, "binding_energy_eV": {"r²SCAN": 283.68, "RPBE": 283.8, "PBEsol": 283.79}, "shifts": [{"from": "free GaMe3's C bonded to 3 H and Ga", "eV": {"r²SCAN": -0.18, "RPBE": -0.29, "PBEsol": -0.15}, "initial-state_part_in_r²SCAN_eV": 1.87, "final-state_part_in_r²SCAN_eV": -2.05}], "in_r²SCAN": {"bader_charge_without_and_with_the_hole_e": [-0.42, -1.2], "species'_gain_of_bader_electrons_with_the_hole": 0.76, "correction_for_the_hole's_images_already_included_eV": -0.17}}, {"line": "Ir 4f7/2", "atom": "Ir4", "which_is": "surface Ir bonded to O and 9 Ir, and to Ga of the species", "atoms_like_it_with_itself": 3, "bond_lengths_ang": {"O": [2.06], "Ir": "2.70 to 2.77", "species Ga": [2.49]}, "height_over_the_clean_face's_outermost_heavy_atom_ang": -1.2, "binding_energy_eV": {"r²SCAN": 60.67, "RPBE": 60.67, "PBEsol": 60.67}, "shifts": [{"from": "the substrate's own line", "eV": {"r²SCAN": -0.13, "RPBE": -0.14, "PBEsol": -0.13}, "initial-state_part_in_r²SCAN_eV": -0.24, "final-state_part_in_r²SCAN_eV": 0.11}], "in_r²SCAN": {"bader_charge_without_and_with_the_hole_e": [0.06, -0.09], "correction_for_the_hole's_images_already_included_eV": 0.0}}, {"line": "Ir 4f7/2", "atom": "Ir5", "which_is": "surface Ir bonded to 9 Ir, and to C of the species", "atoms_like_it_with_itself": 2, "bond_lengths_ang": {"Ir": "2.70 to 2.76", "species C": [2.11]}, "height_over_the_clean_face's_outermost_heavy_atom_ang": -1.2, "binding_energy_eV": {"r²SCAN": 60.37, "RPBE": 60.39, "PBEsol": 60.39}, "shifts": [{"from": "the substrate's own line", "eV": {"r²SCAN": -0.44, "RPBE": -0.42, "PBEsol": -0.42}, "initial-state_part_in_r²SCAN_eV": -0.55, "final-state_part_in_r²SCAN_eV": 0.11}], "in_r²SCAN": {"bader_charge_without_and_with_the_hole_e": [0.09, -0.1], "correction_for_the_hole's_images_already_included_eV": 0.0}}], "agreement_of_the_functionals": {"shifts_whose_sign_they_agree_on": 5, "shifts_whose_sign_they_disagree_on": 0, "their_mean_span": "0.10 eV, or 16% of the shifts' mean size"}, "clean_face's_top_atoms'_binding_energies_in_r²SCAN_eV": ["Ir bonded to O and 9 Ir, 1.2 Å deep: 60.71", "Ir bonded to 9 Ir, 1.3 Å deep: 60.08", "Ir bonded to 12 Ir, 3.4 Å deep: 60.88"], "structure": {"about": "In Å, with z along the outward normal. The atoms with lines are numbered, and the rest of the species and the slab's nearest atoms follow.", "cell_ang": [[10.844, 0.0, 0.0], [-5.422, 9.391, 0.0], [0.0, 0.0, 21.0]], "atoms": ["Ga1 0.00 0.00 0.00", "C2 2.80 1.66 0.18", "C3 0.00 -0.05 1.93", "Ir4 -1.35 -0.75 -1.96", "Ir5 -2.72 1.61 -1.93", "H -0.01 0.97 2.32", "H 0.89 -0.57 2.27", "H -0.89 -0.58 2.27", "C -2.80 1.66 0.18", "H -3.70 2.18 0.51", "H -1.93 2.19 0.57", "H -2.83 0.64 0.57", "H 1.92 2.19 0.56", "H 2.83 0.64 0.57", "H 3.69 2.19 0.51", "O -2.78 -1.57 -0.72", "Ir 2.73 1.61 -1.93", "O 0.00 -6.21 -0.79", "Ir 1.36 -0.75 -1.95", "Ir 0.00 1.58 -1.96", "O -5.42 -6.15 -0.72", "O -8.06 -1.57 -0.71", "Ir -5.42 1.53 -2.00", "Ir 0.01 0.04 -4.16", "Ir -4.00 4.00 -1.98", "Ir -1.40 3.99 -1.98", "Ir 0.00 -3.11 -2.04", "Ir -4.12 -0.73 -1.98", "Ir -2.70 0.05 -4.20", "Ir -4.05 2.38 -4.21", "Ir -1.34 -2.31 -4.23", "Ir -1.35 2.37 -4.20", "Ir -2.71 -3.15 -1.98", "Ir -1.42 -5.39 -1.99", "Ir -4.02 -5.40 -1.98", "Ir -6.72 -0.73 -1.99"]}, "run_times": ["the ground state of a slab in VASP, in PBEsol and then RPBE and then r²SCAN (81 atoms): 3,112 s on 16 vCPUs (AMD EPYC).", "a core hole of a slab in VASP, in PBEsol and then RPBE and then r²SCAN, 5 runs (81 atoms): 1,524 to 2,553 s each on 16 vCPUs (AMD EPYC, Intel Xeon)."]}